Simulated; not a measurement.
{"formula": "YPd2P2", "space_group": "I4/mmm", "property": "orbital make-up of the electronic states", "method": {"name": "r²SCAN, with Löwdin's projections of the states", "program": "our DFT code", "known_error": "In our tests on 61 crystals, our DFT code and VASP agreed within 0.05 eV on a centre and 1 point on a share nine times in ten, but another choice of orbitals often changes a share by 10 to 60% of itself, and typically moves a centre by 0.1 eV, or by 0.3 for an early metal's d and 0.7 for a metal's p."}, "notes": ["Our DFT code projects the states on free atoms' orbitals, made orthogonal by Löwdin's method, and our own script averages over energy, so counts and shares are approximate.", "A shell's centre is the mean energy of the middle 80% of its filled states, over all its element's atoms, and its marks are the means around their 10% and 90% points. Its count includes its share of the bonds, so a formally empty shell has one too.", "Energies are from the Fermi level, and states are counted down to −12 eV, or −17 for Y 4d and P 3p. A shell may have gaps between its marks, so its centre is a mean and needn't be a level. Weight in a distant band can pull a mark far out, and the centre too.", "Densities of states are of both spins, and are converged to about 5%, except beside narrow peaks and in dips. Those at the Fermi level are averaged over about 0.1 eV, so beside a steep edge they take in its tail.", "The rest of the states lies in shells that aren't named, such as most elements' outer s, or in no orbital, as between the atoms. Most metals' empty p shells aren't projected on, so their neighbours' counts and shares take in part of that weight.", "The d shell of Y is wide enough to take in part of the neighbours' states, so its weight in the filled states and at the Fermi level can be too high."], "structure": {"cell": {"a": 4.082, "c": 9.871}, "sites": [["Y", "2a", 0, 0, 0], ["Pd", "4d", 0, 0.5, 0.25], ["P", "4e", 0, 0, 0.3891]], "relaxed_in": "r²SCAN", "starting_structure": "a calculated one from the Materials Project"}, "values": {"filled_shells": {"Y 4d": {"electrons_per_atom": 2.1, "centre_eV": -3.43, "lower_mark_eV": null, "upper_mark_eV": -0.6}, "Pd 4d": {"electrons_per_atom": 9.3, "centre_eV": -3.96, "lower_mark_eV": -6.2, "upper_mark_eV": -1.7}, "P 3p": {"electrons_per_atom": 3.6, "centre_eV": -5.17, "lower_mark_eV": -8.0, "upper_mark_eV": -1.3}}, "states_at_the_fermi_level_per_eV_per_atom": 0.24, "mean_states_per_eV_per_atom_in_ranges_from_the_fermi_level": {"−1.5 to 0 eV": 0.46, "−0.3 to 0 eV": 0.28, "0 to 0.3 eV": 0.22, "0 to 1.5 eV": 0.33}, "shares_at_the_fermi_level_percent": {"P 3p": 34, "Pd 4d": 30, "Y 4d": 26, "the rest": 11}, "states_at_the_fermi_level_per_eV_per_atom_of_its_element": {"Y 4d": 0.3, "Pd 4d": 0.18, "P 3p": 0.2}}, "ground_state": {"method": "r²SCAN", "program": "our DFT code", "energy_above_hull_meV_per_atom": 46, "magnetic_order": "none"}, "notes_on_the_results": {"notes": ["Part of Y 4d lies far down, among the s bands, which pull its lower mark down to −9.7 eV, so that isn't given as a value.", "Within 1.5 eV of the Fermi level the density of states, per eV and atom and averaged over about 0.1 eV, is highest (0.69) at −1.45 eV. Within 1.5 eV of the Fermi level it is lowest (0.21) at +0.65 eV."]}, "run_times": {"this_property": ["Our DFT code, r²SCAN single point with density of states (5 atoms, 10×10×10 k-mesh, 17×17×17 k-mesh for the density of states): 26 s on 4 vCPUs (AMD EPYC)."]}}